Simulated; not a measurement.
{"formula": "Y3ScZn", "space_group": "Cmcm", "property": "plasma frequency and Fermi velocity", "method": {"name": "r²SCAN", "program": "The DFT code and BoltzTraP2 26.3.1", "known_error": "In our tests on 28 metals, its plasma frequencies missed the measured ones by 13% in the median and were mostly too high, most of all in the magnets Fe and FeSn, at 1.7 and 2.6 times the measured."}, "notes": ["BoltzTraP2 interpolated the bands from 842 irreducible k-points. The sums over the Fermi surface are at 300 K, without spin–orbit coupling. The plasma frequency is Drude's, unscreened. All electrons are taken to have one mean free path λ, which isn't calculated. Correlations that make electrons heavier are left out.", "These are the figures of the magnetic order that is given, and can change much with that order."], "caution": "The crystal's structure or ground state is in some doubt; see the notes after the results.", "structure": {"cell": {"a": 3.569, "b": 28.584, "c": 5.325}, "sites": [["Y", "4c", 0, 0.0449, 0.25], ["Y", "4c", 0, 0.6636, 0.25], ["Y", "4c", 0, 0.8729, 0.25], ["Sc", "4c", 0, 0.2665, 0.25], ["Zn", "4c", 0, 0.4587, 0.25]], "relaxed_in": "r²SCAN", "starting_structure": "a calculated one from the Alexandria database"}, "values": {"plasma_frequency_eV": 2.2, "rms_fermi_velocity_1e5_m_per_s": 2.26, "resistivity_times_mean_free_path_1e-16_ohm_m2": 25.5, "lowest_plasma_frequency_eV": 0.97, "highest_plasma_frequency_eV": 2.6, "resistivity_times_mean_free_path_along_best_axis_1e-16_ohm_m2": 17.1, "resistivity_times_mean_free_path_along_worst_axis_1e-16_ohm_m2": 93.2}, "ground_state": {"method": "r²SCAN", "program": "dft", "energy_above_hull_meV_per_atom": 59, "magnetic_order": "antiferromagnetic"}, "notes_on_the_results": {"notes": ["The plasma frequency is 2.60 eV along c, 2.60 along a and 0.97 along b, with a root mean square of 2.20. On their own k-mesh, these sums have 0.98 states per eV and atom at the Fermi level.", "The resistivity times λ is 17.1 × 10⁻¹⁶ Ω m² along c, 20.7 along a and 93.2 along b, with a harmonic mean of 25.5.", "The remaining notes are on the crystal's structure and ground state.", "DFT often gives a metal weak moments that the real one lacks, so this one's may not be real.", "In its magnetic order, a distortion shifts atoms by up to 0.02 Å, which is averaged out in the structure that is given."]}, "run_times": {"this_property": ["r²SCAN single point with band energies, 8 runs (20 atoms, 225 k-points, spin-polarised): from 1.8 min (bands at 64 k-points) to 3.2 min (bands at 421 k-points) on 16 vCPUs (AMD EPYC), summing to 21 min.", "BoltzTraP2, band interpolation and Boltzmann transport, 4 runs (20 atoms, 30 bands): from 3 s (64 irreducible k-points) to 8 s (842 irreducible k-points) on 4 vCPUs (AMD EPYC), summing to 20 s.", "Together these used 5.7 vCPU-hours."]}}